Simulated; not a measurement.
{"formula": "C5H5Br2N3", "space_group": "Pbcn", "property": "effective masses", "method": {"name": "r²SCAN+rVV10 without spin–orbit coupling or phonons, as the bare bands' conductivity masses, averaged over each edge's carriers at 300 K", "program": "The DFT code and BoltzTraP2 26.3.1", "known_error": "We have no test on crystals of molecules, whose masses depend strongly on the functional, and whose real carriers often hop as small polarons."}, "notes": ["A carrier's mass is the harmonic mean over directions.", "The distance to the next band is the least at one k-point, among the states within 0.1 eV of the edge.", "Coordinates of k are in the reciprocal axes of the conventional cell.", "The remaining notes are on the crystal's structure and ground state.", "In a crystal of molecules, the gap in r²SCAN+rVV10 was typically 35 to 45% narrower than by G₀W₀ in our tests."], "values": {"electron_mass_mₑ": 2.6, "electron_masses_by_direction_mₑ": {"along c": 1.1, "along b": 6.0, "along a": 11}, "electron_density_of_states_mass_mₑ": 4.8, "effective_density_of_conduction_states_at_300_K_per_cm3": 2.7e+20, "conduction_bottom_at": "near k = (0, 0, 0.45)", "distance_to_the_next_conduction_band_eV": 0.0, "hole_mass_mₑ": 2.9, "hole_masses_by_direction_mₑ": {"along a": 1.2, "along b": 6.3, "along c": 14}, "hole_density_of_states_mass_mₑ": 6.1, "effective_density_of_valence_states_at_300_K_per_cm3": 3.7e+20, "valence_top_at": "near k = (0, 0, 0.24)", "distance_to_the_next_valence_band_eV": 0.0}, "structure": {"cell": {"a": 12.134, "b": 11.79, "c": 4.843}, "sites": [["C", "4c", 0, 0.1524, 0.25], ["C", "8d", 0.0662, 0.3306, 0.0746], ["C", "8d", 0.0706, 0.2118, 0.0787], ["H", "4c", 0, 0.0606, 0.25], ["H", "8d", 0.0969, 0.4734, 0.8601], ["H", "8d", 0.1696, 0.3571, 0.7497], ["N", "4c", 0, 0.3867, 0.25], ["N", "8d", 0.1295, 0.3961, 0.9059], ["Br", "8d", 0.1696, 0.1339, 0.8417]], "relaxed_in": "r²SCAN+rVV10", "starting_structure": "a measured one from the Crystallography Open Database"}, "ground_state": {"method": "r²SCAN+rVV10", "program": "dft", "energy_above_hull_meV_per_atom": 231, "magnetic_order": "none"}, "run_times": {"this_property": ["r²SCAN+rVV10 single point with band energies, 7 runs (60 atoms, 12 k-points): from 9 s (bands at 1 k-point) to 98 s (bands at 320 k-points) on 16 vCPUs, summing to 6.0 min.", "BoltzTraP2, band interpolation and Boltzmann transport (60 atoms, 8 bands, 513 irreducible k-points): 11 s on 4 vCPUs (AMD EPYC).", "Together these used 98 vCPU-minutes."]}}